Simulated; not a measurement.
{"formula": "TiVMn", "space_group": "Amm2", "property": "Bader charges", "method": {"name": "r²SCAN, with Bader's analysis of the density", "program": "our DFT code", "known_error": "In our tests on over 100 crystals, our DFT code's and VASP's mean charges of an element differed by 0.01 e in the median, and by about 0.3 e at most, in perchlorates, where our DFT code's match a calculation with all the electrons."}, "notes": ["Sites are numbered by element in the order of the structure's list, and are given only where an element's atoms differ by 0.05 e or more.", "A Bader charge is not an oxidation state: in a salt it's usually smaller, and in an alloy it also counts how the atoms share the space.", "Our own script averages the atoms' charges, and gives any maximum of the density on a bond between two like atoms of a non-metal or metalloid to those atoms.", "Electrons between the atoms, as in an electride, count as an atom's unless the density has a maximum there.", "The remaining notes are on the crystal's structure and ground state.", "r²SCAN can give a metal moments that are too large, or that the real one lacks, and can choose the wrong order."], "structure": {"cell": {"a": 7.734, "b": 5.031, "c": 8.764}, "sites": [["Ti", "4c", 0.1935, 0, 0], ["Ti", "4c", 0.3193, 0, 0.3332], ["V", "4c", 0.2596, 0, 0.6654], ["V", "4d", 0, 0.2424, 0.2533], ["Mn", "2a", 0, 0, 0.4979], ["Mn", "2b", 0.5, 0, 0.8401], ["Mn", "4e", 0.5, 0.2409, 0.0812]], "relaxed_in": "r²SCAN", "starting_structure": "a calculated one from the Alexandria database"}, "values": {"mean_charges_e": {"Ti": 1.16, "V": -0.19, "Mn": -0.98}, "charges_of_unlike_sites_e": {"V1": -0.07, "V2": -0.3, "Mn1": -1.38, "Mn2": -0.83, "Mn3": -0.85}, "mean_basin_volumes_Å3": {"Ti": 11.5, "V": 14.7, "Mn": 16.4}}, "ground_state": {"method": "r²SCAN", "program": "our DFT code", "energy_above_hull_meV_per_atom": 59, "magnetic_order": "ferrimagnetic"}, "notes_on_the_results": {"notes": ["The remaining notes are on the crystal's structure and ground state.", "Another structure of this formula, one from Alexandria in space group Imma, lies 46 meV per atom below the crystal."]}, "run_times": {"this_property": ["Our DFT code, r²SCAN single point with Bader charges (12 atoms, 600 k-points, spin-polarised): 52 s on 16 vCPUs (AMD EPYC)."]}}